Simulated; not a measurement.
{"formula": "Pb2SiS4", "space_group": "P2_1/c", "property": "elastic stiffness", "method": {"name": "r²SCAN, from the stresses under strains of about 1% with the atoms relaxed, at 0 K", "program": "dft", "known_error": "In our tests of r²SCAN on semiconductors and insulators without moments, the bulk modulus was typically 6% from the measured one (167 crystals), and the shear modulus 4%, mostly too high (57)."}, "notes": ["The constants are the independent ones, in Voigt's notation, with x along a and y in the plane of a and b.", "The first three moduli are a polycrystal's, as Hill's means of Reuss's and Voigt's bounds, and they give the sound speeds and the Debye temperature. The hydrostatic bulk modulus is a single crystal's, in the limit of zero pressure. The minimum conductivity is Cahill's estimate of what vibrations alone would carry in the same solid fully disordered, at high temperature, and isn't the crystal's.", "An elastically stable crystal can still have unstable vibrations.", "The values leave out spin–orbit coupling.", "The remaining notes are on the crystal's structure and ground state.", "The gap in r²SCAN is typically 20 to 30% too narrow, by our tests.", "With spin–orbit coupling a gap in r²SCAN is usually too narrow, so it needn't be nearer the real one than the gap without."], "caution": "The crystal's structure or ground state is in some doubt; see the notes after the results.", "structure": {"cell": {"a": 6.637, "b": 6.823, "c": 16.862, "beta": 108.56}, "sites": [["Pb", "4e", 0.2436, 0.2949, 0.0215], ["Pb", "4e", 0.2641, 0.1739, 0.7897], ["Si", "4e", 0.2103, 0.7419, 0.3977], ["S", "4e", -0.0056, 0.489, 0.1396], ["S", "4e", -0.0153, 0.5099, 0.6243], ["S", "4e", 0.3807, 0.7221, 0.0273], ["S", "4e", 0.42, 0.7161, 0.3251]], "relaxed_in": "r²SCAN", "starting_structure": "a measured one from the Crystallography Open Database"}, "values": {"bulk_modulus_GPa": 19.3, "shear_modulus_GPa": 11.6, "young_modulus_GPa": 29.0, "poisson_ratio": 0.25, "elastically_stable": true, "elastic_constants_GPa": {"C11": 31.3, "C12": 6.8, "C13": 16.4, "C22": 36.1, "C23": 9.7, "C33": 44.5, "C44": 12.3, "C55": 15.1, "C66": 10.7, "C15": -5.3, "C25": 2.2, "C35": 9.0, "C46": 2.3}, "density_g_per_cm3": 5.24, "hydrostatic_bulk_modulus_GPa": 18.9, "bulk_modulus_bounds_GPa": [18.9, 19.7], "shear_modulus_bounds_GPa": [10.3, 12.9], "universal_anisotropy_index": 1.3, "bulk_over_shear_modulus": 1.67, "young_moduli_along_x_y_z_GPa": [19.3, 33.4, 25.8], "linear_compressibilities_along_x_y_z_per_TPa": [21.8, 20.9, 10.1], "longitudinal_sound_speed_km_per_s": 2.58, "transverse_sound_speed_km_per_s": 1.49, "mean_sound_speed_km_per_s": 1.65, "debye_temperature_K": 166, "minimum_lattice_thermal_conductivity_W_per_m_K": 0.35}, "measured": ["Measured: density 5.44 g/cm³ (monoclinic, directly measured density)."], "ground_state": {"method": "r²SCAN", "program": "dft", "energy_above_hull_meV_per_atom": 5, "magnetic_order": "none"}, "notes_on_the_results": {"notes": ["The remaining notes are on the crystal's structure and ground state.", "Its volume ends 6% larger than in the measured structure from which it began, which is beyond the usual error.", "The crystal lies 5 meV per atom above another structure of this formula, one built by analogy with a form of Pb₂SiSe₄, in space group P2_1/c too but with its atoms arranged differently."]}, "run_times": {"this_property": ["r²SCAN relaxation in a fixed cell for the elastic constants, 9 runs (28 atoms, 32 k-points): from 18 s (3 steps) to 59 s (6 steps) on 16 vCPUs, summing to 6.3 min."]}}